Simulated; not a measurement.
{"formula": "LiInSe2", "space_group": "Pna2_1", "property": "point defect", "of": {"defect": "Se vacancy", "site": ["Se", "4a", 0.0811, 0.6307, 0.3823]}, "method": {"name": "DD-RSH-CAM supercell at one k-point, with the atoms held where r²SCAN+rVV10 left them after a search in PBEsol, and corrected for its size", "program": "VASP 6.6.1, with our DFT code for the band gap and the permittivities, and pydefect 0.10.1 for the correction", "known_error": "Seven anion vacancies' levels were 0.2 eV from measured ones on average."}, "notes": ["Charges from +2 to −2 were calculated, in a supercell of 48 atoms whose images lie 9.9 Å apart. There, at one mean-value k-point, away from Γ, VASP relaxed 15 defect structures with PBEsol, and then, with r²SCAN+rVV10, the best at each charge that the defect held. A relaxation stops, often at its first step in the second functional, once it is predicted to gain under 4 meV more in the first or 8 meV in the second, and that gain is counted. One that runs out of steps may have up to 50 meV left. The size correction (after Kumagai and Oba) uses a static permittivity of 7.5 to 8.4 by axis. Of two sites it is on the one that is lowest at a charge of +2, by 0.09 eV in PBEsol. Its other charges were started only there, and on another site its levels may differ.", "Only the nearest neighbours are listed, so longer bonds may be left out.", "The remaining notes are on the crystal's structure and ground state.", "The gap in r²SCAN+rVV10 is typically 20 to 30% too narrow, by our tests."], "caution": "Some of these results are doubtful; see the notes after them.", "values": {"host_band_gap_eV": 3.31, "stable_charges": [2, 0, -1, -2], "transition_levels": [{"charges": "+2/0", "above_valence_band_eV": 1.51, "below_conduction_band_eV": 1.79}, {"charges": "0/-1", "above_valence_band_eV": 3.12, "below_conduction_band_eV": 0.19}, {"charges": "-1/-2", "above_valence_band_eV": 3.24, "below_conduction_band_eV": 0.06}]}, "structure": {"cell": {"a": 7.22, "b": 8.419, "c": 6.824}, "sites": [["Li", "4a", 0.0872, 0.1233, 0], ["In", "4a", 0.0802, 0.6257, 0.0019], ["Se", "4a", 0.0811, 0.6307, 0.3823], ["Se", "4a", 0.0824, 0.121, 0.3722]], "relaxed_in": "r²SCAN+rVV10", "starting_structure": "a calculated one from the Materials Project"}, "ground_state": {"method": "r²SCAN+rVV10", "program": "our DFT code", "energy_above_hull_meV_per_atom": 0, "magnetic_order": "none"}, "notes_on_the_results": {"notes": ["VASP then ran DD-RSH-CAM on five of the defect's structures and on the perfect cell, with the atoms held. Those are the states that were stable in r²SCAN or might become so, and the hybrid hasn't tested any other charge. The valence-band top is the perfect cell's highest level, moved by r²SCAN's step from its k-point to the true top, and the gap of 3.3 eV is DD-RSH-CAM's by our DFT code. DD-RSH-CAM's share of exact exchange falls from 100% at short range to 19% at long range, which is the inverse of the crystal's electronic permittivity, and is half way between at 0.4 Å.", "As the Fermi level rises through the gap, the defect's charge goes from +2 to 0, then −1, then −2. (+2/0) lies 1.51 eV above the valence-band top and 1.79 eV below the conduction-band bottom. It takes more than one electron at once (negative U), and there the charge +1 lies 0.34 eV higher. (0/−1) lies 3.12 eV above the valence-band top and 0.19 eV below the conduction-band bottom. (−1/−2) lies 3.24 eV above the valence-band top and 0.06 eV below the conduction-band bottom.", "Counting from the valence-band top, the study from r²SCAN+rVV10's energies, in HSE06's gap of 2.7 eV, has (+2/0) at 0.91 eV; (0/−1) at 2.47 eV; (−1/−2) at 2.65 eV. That puts (+2/0) 1.75 eV, (0/−1) 0.19 eV and (−1/−2) 0.01 eV below HSE06's conduction-band bottom.", "At a charge of +2, one In atom nearby moves 1.2 Å away from the site, and then has 4 Se at 2.54 to 2.93 Å, while one other In atom moves 0.8 Å away from the site. At a charge of 0, its 2 nearest Li (at first 2.53 Å away) move about 0.3 Å outwards, and its 2 nearest In (at first 2.59 Å away) move about 0.5 Å inwards. At a charge of −1, with one unpaired electron and 55% of the atoms' spin on two In, its 2 nearest Li (at first 2.53 Å away) move by under 0.05 Å on average, and its 2 nearest In (at first 2.59 Å away) move about 0.55 Å inwards. At a charge of −2, its 2 nearest Li (at first 2.53 Å away) move about 0.3 Å inwards, and its 2 nearest In (at first 2.59 Å away) move about 0.55 Å inwards.", "That near the conduction-band bottom, and at so high a charge, (−1/−2) may not lie in the gap at all, given the error of the correction for the cell's size.", "The charge −1 is stable by only 0.06 eV, which is within this method's error, so it may not be stable at all.", "Another form of this crystal is 1 meV per atom lower, so this one may be unstable to a distortion that this supercell can't hold."]}, "run_times": {"this_property": ["Our DFT code, r²SCAN DFPT permittivity and Born charges with their ground state (16 atoms, 36 k-points, further k-points of its own for the field's response): 3.3 min on 4 vCPUs (Intel Xeon 6975P-C).", "Our DFT code, RPA@r²SCAN dielectric matrix at one q-point with its ground state (16 atoms, 2 k-points, 1,730 empty bands, 150 eV screening cutoff): 1.9 min on 16 vCPUs (Intel Xeon).", "Our DFT code, DD-RSH-CAM single point (16 atoms, 36 k-points): 3.1 min on 16 vCPUs (Intel Xeon).", "Our DFT code, r²SCAN single point, 2 runs (16 atoms): 13 s (24 k-points) and 29 s (96 k-points) on 4 vCPUs (Intel Xeon 6975P-C).", "Our DFT code, r²SCAN single point with band energies, 3 runs (16 atoms): from 15 s (24 k-points, bands at 4 k-points) to 53 s (54 k-points, bands at 4 k-points) on 4 vCPUs (Intel Xeon), summing to 2.0 min.", "Our DFT code, HSE06 single point (16 atoms, 36 k-points): 1.8 min on 16 vCPUs (AMD EPYC).", "Our DFT code, r²SCAN DFPT Γ-point phonons, permittivity and Born charges with their ground state (16 atoms, 36 k-points, further k-points of its own for the field's response): 73 s on 16 vCPUs (AMD EPYC).", "pydefect, finite-size charge corrections, 19 runs: 2 to 4 s each on 4 vCPUs, summing to 46 s.", "Its runs, timed or not, include those on the perfect crystal, and the semilocal search for the defect's structures."]}}